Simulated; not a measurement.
{"formula": "LiTiS2", "space_group": "P-3m1", "property": "magnetocrystalline anisotropy and orbital moments", "method": {"name": "r²SCAN with spin–orbit coupling, in the projected form, by second variation, summed by tetrahedra", "program": "dft", "known_error": "On 20 ferromagnetic metals in our tests, given their measured structures and orders, it had the measured easy direction for 16 and the anisotropy constant within a factor of two for 10, but another order can reverse its sign. r²SCAN has no unique form for spins that can tilt. On 60 random magnets with small cells, in the DFT code but with smearing, older PAW data and coarser k-meshes, the spin–orbit part in its multicollinear form, which we trust less, differed from the projected form's by a median of 21%, and had the other sign for 6. In the projected form, second variation came within 10% of self-consistent runs for 56 of the 58 of those that had both."}, "notes": ["The anisotropy is for 0 K, and includes the dipolar energy. We haven't tested the orbital moments against measurements.", "The remaining notes are on the crystal's structure and ground state.", "Without a U, r²SCAN can turn an insulating sulfide or selenide with moments into a metal, as r²SCAN did GaV₄S₈ in our tests, though most such metals had no gap in HSE06 either.", "r²SCAN can give a metal moments that are too large, or that the real one lacks, and can choose the wrong order."], "caution": "The crystal's structure or ground state is in some doubt; see the notes after the results.", "structure": {"cell": {"a": 3.479, "c": 6.158}, "sites": [["Li", "1a", 0, 0, 0], ["Ti", "1b", 0, 0, 0.5], ["S", "2d", "1/3", "2/3", 0.2647]], "relaxed_in": "r²SCAN", "starting_structure": "a measured one from the Crystallography Open Database"}, "values": {"anisotropy_constant_MJ_per_m3": -0.037, "anisotropy_energy_meV_per_magnetic_atom": -0.015, "easy_plane_at_right_angles_to": "c", "direction_is_clear_of_the_k_point_error": true, "spin_magnetisation_T": 0.16, "orbital_moments_μB": {"spins along c": {"Ti": -0.012}, "spins along a": {"Ti": -0.015}}}, "ground_state": {"method": "r²SCAN", "program": "dft", "energy_above_hull_meV_per_atom": 0, "magnetic_order": "ferromagnetic", "kind_of_order_is_decided_in_this_method": false}, "notes_on_the_results": {"notes": ["Spin–orbit coupling is added to the collinear state by second variation. In r²SCAN the spin moments within atomic spheres are Ti 0.68 μB.", "The spins lie in the plane at right angles to c. Along c they cost 0.0148 meV per magnetic atom more, so K = −0.0367 MJ/m³, to within about 0.0010 from the k-points and how they are summed.", "In meV per magnetic atom, the energy along a less that along c is made of −0.0114 from spin–orbit coupling in second variation with smearing, −0.0001 from removing the smearing and −0.0033 from the dipolar fields between the atoms (without a sample's shape). Half the change in each element's spin–orbit energy is Li +0.0000, Ti −0.0076, S −0.0038. That splits what two elements cause together equally between them, and would add up to the first part if second order were exact.", "Orbital moments are means over a site's atoms, projected on orthogonalised (Löwdin) atomic orbitals, in second variation, and positive where parallel to the atom's spin.", "The anisotropy field 2|K|/M would be 0.57 T, but no field, magnetic hardness or energy product is given as a value where μ₀M is under 0.2 T.", "The dipolar part is summed over the spin density of the run without spin–orbit coupling. It leaves out each atom's field on itself, taking an atom to be all the points that lie nearest to it. With touching spheres as the atoms, it would be −0.0030 meV per magnetic atom, in place of −0.0033.", "In its projected form, r²SCAN sees the spin density only along the direction that is being tested, so a tilt of the spins away from that direction has no exchange field.", "The finest k-mesh has 5,184 points. The directions' energies are summed on it by tetrahedra, which have no smearing but converge more slowly with the k-mesh. The density, the spin and orbital moments and the elements' shares have a Gaussian smearing of 0.1 eV. The PAW data and the cutoff, of 396 eV, are the defaults of the DFT code.", "The remaining notes are on the crystal's structure and ground state.", "The magnetic order is undecided, since the lowest states are too close to rank with confidence."]}, "run_times": {"this_property": ["r²SCAN single point (4 atoms, 648 k-points, spin-polarised): 15 s on 4 vCPUs (Intel Xeon).", "NumPy and SciPy, dipolar sum over the spin density: 12 s on 4 vCPUs (Intel Xeon).", "r²SCAN single point with force-theorem magnetic anisotropy, continued from the converged state (4 atoms, 648 k-points, 5,184-point k-mesh for the non-self-consistent bands, spin-polarised): 59 s on 4 vCPUs (Intel Xeon).", "Together these used 5.7 vCPU-minutes."]}}